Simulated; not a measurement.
{"formula": "VPdPt6", "space_group": "P4/mmm", "property": "relaxed structure and formation energy", "method": {"name": "r²SCAN", "program": "our DFT code", "known_error": "On magnetic metals in our tests, it missed measured formation enthalpies by 0.08 eV per atom and volumes by 2% on average. Its competing phases and elements may have used any of our builds. Put on one zero, their energies agreed within 0.13 meV per atom in nine of ten, but about one magnetic run in fifty ended in another state."}, "notes": ["A learned potential took the relaxation's first steps, and DFT finished it. No distortion of lower symmetry was looked for, except any that an order of spins or orbitals brings, so the crystal may be unstable against one.", "The values with spin–orbit coupling rest on a further run, with no atom moved and the spins started along c. All the others leave it out. In our tests on six compounds, our DFT code and VASP differed by 0.01 eV per atom on average in the coupling's effect on the formation energy.", "The hull is built from a list of measured and predicted phases of these elements, in the same method. Most of those were relaxed by a learned potential and then loosely by DFT, which in a few left the potential's cell as it was.", "In our tests the cohesive energies of 22 transition metals missed by 0.4 eV per atom on average, and a compound carries its elements' errors in proportion.", "The states at the Fermi level are averaged over about 0.1 eV.", "A label such as Pt1 counts that element's sites, in the structure's order.", "The formation energy is relative to bcc V, fcc Pd (ferromagnetic in r²SCAN, unlike the real metal; the moments lower that metal by about 10 meV per Pd atom) and fcc Pt.", "Our list of phases has no other structure of this formula, so none was compared.", "r²SCAN can give a metal moments that are too large, or that the real one lacks, and can choose the wrong order."], "structure": {"cell": {"a": 3.9, "c": 7.844}, "sites": [["V", "1a", 0, 0, 0], ["Pd", "1b", 0, 0, 0.5], ["Pt", "1c", 0.5, 0.5, 0], ["Pt", "1d", 0.5, 0.5, 0.5], ["Pt", "4i", 0, 0.5, 0.2412]], "relaxed_in": "r²SCAN", "before_relaxation": {"source": "a calculated one from the Alexandria database", "space_group": "P4/mmm", "cell": {"a": 3.936, "c": 7.868}, "sites": [["V", "1a", 0, 0, 0], ["Pd", "1b", 0, 0, 0.5], ["Pt", "1c", 0.5, 0.5, 0], ["Pt", "1d", 0.5, 0.5, 0.5], ["Pt", "4i", 0, 0.5, 0.2394]]}}, "values": {"formation_energy_eV_per_atom": -0.323, "energy_above_hull_meV_per_atom": 0, "cohesive_energy_eV_per_atom": 5.68, "band_gap_eV": 0.0, "states_at_fermi_level_per_eV_per_atom": 1.07, "unenhanced_sommerfeld_coefficient_mJ_per_K2_per_mol_of_atoms": 2.53, "density_g_per_cm3": 18.49, "volume_Å3_per_atom": 14.91, "magnetic_order": "antiferromagnetic", "kind_of_order_is_decided_in_this_method": true, "net_moment_μB_per_formula_unit": 0.0, "formation_energy_with_spin_orbit_eV_per_atom": -0.31, "band_gap_with_spin_orbit_eV": 0.0, "states_at_fermi_level_with_spin_orbit_per_eV_per_atom": 1.14, "dimensions_of_bonding": 3, "is_polar": false, "nearest_neighbours_Å": {"Pt–Pt": 2.72, "V–Pt": 2.72, "Pd–Pt": 2.76}, "neighbours": {"V": "12 Pt (8 at 2.72 and 4 at 2.76 Å) [cuboctahedron]", "Pd": "12 Pt (4 at 2.76 and 8 at 2.81 Å) [cuboctahedron]", "Pt1": "8 Pt at 2.72 Å and 4 V at 2.76 Å [cuboctahedron]", "Pt2": "4 Pd at 2.76 Å and 8 Pt at 2.81 Å [cuboctahedron]", "Pt3": "2 V at 2.72 Å, 8 Pt (2 at 2.72, 4 at 2.76 and 2 at 2.81 Å) and 2 Pd at 2.81 Å [cuboctahedron]"}, "shortest_distances_of_other_pairs_Å": {"V–V": 3.9, "Pd–Pd": 3.9, "V–Pd": 3.92}, "lowest_mixture_of_other_formulas": [{"formula": "VPt8", "space_group": "I4/mmm", "share_of_atoms": 0.409, "formation_energy_eV_per_atom": -0.294, "structure_is_from": "the Materials Project"}, {"formula": "V2PdPt9", "space_group": "P4/mmm", "share_of_atoms": 0.364, "formation_energy_eV_per_atom": -0.394, "structure_is_from": "Alexandria"}, {"formula": "VPd5Pt6", "space_group": "Cmmm", "share_of_atoms": 0.227, "formation_energy_eV_per_atom": -0.221, "structure_is_by_analogy": true}], "energy_above_that_mixture_meV_per_atom": -9}, "notes_on_the_results": {"notes": ["The relaxed crystal is itself among the listed phases, one from Alexandria."]}, "run_times": {"relaxation_and_ground_state": ["The learned potential PET-OMat, first guess at the structure, which DFT may not use (8 atoms): 8 s on 4 vCPUs (AMD EPYC).", "Our DFT code, r²SCAN single point, 12 runs: from 9 s (8 atoms, 294 k-points, light settings) to 42 s (8 atoms, 810 k-points, spin-polarised) on 4 vCPUs (AMD EPYC), summing to 4.8 min.", "Our DFT code, r²SCAN single point, 6 runs (spin-polarised): from 21 s (16 atoms, 150 k-points, light settings) to 58 s (32 atoms, 200 k-points) on 16 vCPUs (AMD EPYC), summing to 3.3 min.", "Our DFT code, r²SCAN relaxation, 5 runs (spin-polarised): from 16 s (8 atoms, 294 k-points, 5 steps) to 91 s (32 atoms, 200 k-points, 4 steps) on 16 vCPUs (AMD EPYC), summing to 3.0 min.", "Our DFT code, r²SCAN single point with band energies (32 atoms, 200 k-points, bands at 65 k-points, spin-polarised): 1.8 min on 16 vCPUs (AMD EPYC).", "Our DFT code, r²SCAN single point with density of states (32 atoms, 49 k-points, 392-point k-mesh for the density of states, spin-polarised): 56 s on 16 vCPUs (AMD EPYC).", "Our DFT code, r²SCAN+SOC single point with density of states (32 atoms, 49 k-points, 392-point k-mesh for the density of states): 3.5 min on 16 vCPUs (AMD EPYC).", "Together these used 3.7 vCPU-hours."]}}